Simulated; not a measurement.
{"formula": "BiB3O6", "space_group": "Pca2_1", "property": "point defect", "of": {"defect": "C on O's site", "site": ["O", "4a", 0.2116, 0.3093, 0.5374]}, "method": {"name": "r²SCAN supercell at one k-point, searched from several starting structures in PBEsol, relaxed in VASP, given its energies by single points in our DFT code, corrected for its size, and set against HSE06's band edges", "program": "VASP 6.6.1 for the supercells' structures, with our DFT code for their energies, our DFT code for the band edges and the permittivity, and pydefect 0.10.1 for the correction", "known_error": "Twenty-four acceptors' levels were 0.26 eV from measured ones on average, and mostly too deep; formation energies were 0.5 eV off for Schottky and Frenkel pairs, nearly all in halides, and a like calculation of neutral oxygen vacancies was 0.8 eV off. All those tests but the oxygen vacancies' had VASP's energies for the supercells, and not our DFT code's. The cells weren't relaxed again in our DFT code, which would usually change the energies only slightly. A capture's relaxation and emission peak are more sensitive to that."}, "notes": ["No charge more positive than +4 was calculated, though it may reach one, so a level may be missing, and the formation energy too high. Only the nearest neighbours are listed, so longer bonds may be left out. In such a compound of Bi, HSE06's gap may be too wide as well as too narrow, and the levels' depths err with it. The edges' error also passes into the formation energies of charged states, and of those with a shallow or localised carrier.", "The remaining notes are on the crystal's structure and ground state.", "With spin–orbit coupling a gap in r²SCAN is usually too narrow, so it needn't be nearer the real one than the gap without."], "caution": "Some of these results are doubtful; see the notes after them.", "values": {"host_band_gap_eV": 5.37, "stable_charges": null, "transition_levels": [{"charges": "+4/+2", "above_valence_band_eV": null, "below_conduction_band_eV": null}, {"charges": "+2/+1", "above_valence_band_eV": null, "below_conduction_band_eV": null}, {"charges": "+1/0", "above_valence_band_eV": 2.56, "below_conduction_band_eV": 2.81}, {"charges": "0/-2", "above_valence_band_eV": 3.13, "below_conduction_band_eV": 2.24}], "formation_energy_with_fermi_level_at_valence_band_top_eV": {"+4": null, "+3": -2.34, "+2": null, "+1": 1.98, "0": 4.54, "-1": 7.8, "-2": 10.81}, "formation_energy_with_fermi_level_in_mid_gap_eV": null, "growth_for_these_energies": {"favours_the_defect": "most", "chemical_potentials_from_elements_at_0_K_eV": {"C": 0.0, "O": -2.66}, "in_equilibrium_with": ["elemental Bi", "elemental C", "solid B₂O₃ from the Materials Project"]}, "unpaired_electrons": {"+4": 0, "+2": 0, "+1": 1, "0": 0, "-2": 0}}, "structure": {"cell": {"a": 18.464, "b": 4.461, "c": 4.288}, "sites": [["Bi", "4a", 0.1622, 0.1548, 0], ["B", "4a", 0.0016, 0.8245, 0.0808], ["B", "4a", 0.0723, 0.6717, 0.5529], ["B", "4a", 0.2128, 0.634, 0.5298], ["O", "4a", 0.0181, 0.8722, 0.7263], ["O", "4a", 0.0602, 0.3617, 0.628], ["O", "4a", 0.0679, 0.7365, 0.2231], ["O", "4a", 0.1458, 0.7572, 0.6621], ["O", "4a", 0.2116, 0.3093, 0.5374], ["O", "4a", 0.2244, 0.7466, 0.2114]], "relaxed_in": "r²SCAN", "starting_structure": "a calculated one from the Materials Project"}, "ground_state": {"method": "r²SCAN", "program": "our DFT code", "energy_above_hull_meV_per_atom": 0, "magnetic_order": "none"}, "notes_on_the_results": {"notes": ["Charges from +4 to −2 were calculated, in a supercell of 160 atoms whose images lie 8.9 Å apart. There, at one mean-value k-point, away from Γ, VASP relaxed 24 defect structures with PBEsol, and then, with r²SCAN, the best at each charge that the defect held. A relaxation stops, often at its first step in the second functional, once it is predicted to gain under 4 meV more in the first or 8 meV in the second, and that gain is counted. One that runs out of steps may have up to 50 meV left. The size correction (after Kumagai and Oba) uses a static permittivity of 16 to 27 by axis. Of three sites it is on the one that is lowest at a charge of −2, by 0.08 and 0.51 eV in PBEsol. Its other charges were started only there, and on another site its levels may differ. Of the six sites that O has, only three were calculated.", "Aligned by the mean electrostatic potential, HSE06's valence-band top lies 0.68 eV below r²SCAN's, and its conduction-band bottom 0.25 eV above r²SCAN's, whose gap is 4.45 eV with the supercell's settings. These values leave out spin–orbit coupling, which narrows the ground state's gap by 1.05 eV. Unless it is said below, a deep level stays put while those edges move, so its depth changes by that edge's shift.", "The formation energies and levels are from single points in our DFT code with r²SCAN, at the same k-point, on the structures that VASP relaxed: the perfect cell's and the defect's at charges of +4, +3, +2, +1, 0, −1 and −2, and also as the trapped hole distorts it. The elements' energies are our DFT code's too, as the chemical potentials are. The structures, the spins, the orbitals that decide which states count and the relaxation that follows a capture are VASP's. So are r²SCAN's own gap and band edges above, and the energy by which the perfect crystal traps a carrier, which therefore compares only roughly with the energies here.", "The level (0/−2) takes more than one electron at once (negative U), and there the charge −1 lies 0.13 eV higher.", "At a charge of −2, it has 1 B at 1.56 Å and 3 Bi at 2.21 to 2.26 Å, where O had 1 B at 1.45 Å and 2 Bi at 2.29 to 2.44 Å. At a charge of 0, it has 1 O at 1.57 Å and 1 B at 1.61 Å, where O had 1 B at 1.45 Å, and lies 0.8 Å off the site. At a charge of +1, with one unpaired electron and 52% of the atoms' spin on one C, it has 1 O at 1.44 Å and 1 B at 1.64 Å, where O had 1 B at 1.45 Å, and lies 0.9 Å off the site. At a charge of +4, it has 2 O at 1.25 to 1.34 Å and 1 B at 1.57 Å, where O had 1 B at 1.45 Å, and lies 0.7 Å off the site, and one O atom has moved 1.8 Å towards the defect's site.", "At a charge of +2 it or the atoms near it can rearrange, but the best such structure that was found misses being stable by 0.45 eV where it comes nearest: it has 2 O at 1.46 to 1.62 Å, where O had 1 B at 1.45 Å (of which 1 B is now 2.84 Å away), and lies 1.4 Å off the site.", "The closed shell at a charge of +2 came out unstable beside a stable open one, from whose structure it wasn't started. So a lower form or spin of it may have been missed, and its energy and levels aren't settled. That charge may be the lowest in mid-gap, so the energy there isn't settled.", "These numbers aren't settled, and are only for information. With the Fermi level at the valence-band top, the formation energy came out at 0.09 eV at a charge of +2.", "O₂ is taken as no richer than at 1000 K and 1 bar, and all else is at 0 K. With the Fermi level near enough to the valence-band top its energy is below zero, so it would form until it had pushed the Fermi level back.", "At one or more charges, the potentials at the distant atoms, on which the correction for the supercell's size is aligned, disagree among themselves. So that correction is unusually uncertain there, and the values that it's likeliest to spoil aren't given.", "With two or more holes, this defect may have a lower structure than the search found, since the atoms around it can then bond or move in more ways than were tried. So the values that this is likeliest to change aren't given, and the others are for the structures that were found.", "The remaining notes are on the crystal's structure and ground state.", "Without spin–orbit coupling, a wide gap in r²SCAN of an oxide of Bi is typically within about 10% of the measured edge of absorption."]}, "run_times": {"this_property": ["Our DFT code, r²SCAN single point, 10 runs: from 19 s (40 atoms, 30 k-points) to 7.8 min (160 atoms, 1 k-point, spin-polarised, charged cell) on 4 vCPUs, summing to 29 min.", "Our DFT code, HSE06 single point with band energies (40 atoms, 18 k-points, bands at 5 k-points): 3.0 min on 16 vCPUs (AMD EPYC).", "Our DFT code, r²SCAN single point with band energies (40 atoms, 50 k-points, bands at 4 k-points): 15 s on 16 vCPUs (AMD EPYC).", "Our DFT code, r²SCAN DFPT Γ-point phonons, permittivity and Born charges with their ground state (40 atoms, 30 k-points, further k-points of its own for the field's response): 2.3 min on 16 vCPUs (AMD EPYC).", "pydefect, finite-size charge corrections, 40 runs: 2 to 9 s each on 4 vCPUs (AMD EPYC), summing to 2.6 min.", "Our DFT code, r²SCAN single point with band energies (40 atoms, 50 k-points, bands at 14 k-points): 2.1 min on 4 vCPUs (Intel Xeon).", "Its runs, timed or not, include those on the perfect crystal, and any on an element, but not those behind its hull of competing phases."]}}